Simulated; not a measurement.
{"step": "Hf(N(CH3)2)3(NH3)(Cp)* → Hf(N(CH3)2)2(NH3)(Cp)* + N(CH3)2*", "abbreviations": {"Cp": "cyclopentadienyl, C5H5"}, "face": "HfN(100)", "about": "Part of a network of reactions for the thermal atomic layer deposition of HfN on itself. The slab was cut from the crystal at rev-vdW-DF2's lattice (a = 4.529 Å), and is 6.9 Å thick, with its lowest 50% of atoms held and Hf and N outermost. In rev-vdW-DF2 it had the lowest surface energy of 6 endings with the film's own formula, of 6 low-index faces that aren't polar, each in its smallest cell. In rev-vdW-DF2's tests of this slab with Cl, CO and an adatom, a finer k-mesh than the energies' moved an energy of adsorption by up to 0.02 eV (1.1%), a wider cell (where the site was the same) by 0.01 eV (0.6%), and more held layers by 0.07 eV (3.0%), where the percentages are of those energies' mean size. Its low work function can bring the program's warning of density in the vacuum, but 7.5 Å more vacuum moved the energies of NH₃, NH₂ and Br by at most 0.001 eV (0.1% of their binding). Vibrations are taken on a rigid slab, so by the reduced mass the stretch of a bond to one of its N, other than H's, can be a quarter or more too low.", "method": "Plane-wave PAW DFT in our DFT code. rev-vdW-DF2 made the structures and vibrations, from starts that learned potentials proposed, and r²SCAN+rVV10, optB88-vdW and RPBE are single points on those structures. optB88-vdW is close kin to rev-vdW-DF2, so their agreement shows little, and RPBE has no dispersion, so it binds large fragments too weakly. A star marks what is adsorbed. Each fragment is alone in its cell on a clean face, where a film that grows is crowded and rough. Energies are electronic, with no zero-point energy unless they say so. The slab is Hf60N60, with its lowest 60 atoms held, in a cell of 1.54 nm² by 27.5 Å, with a dipole correction. Its k-mesh is 2×2 shifted for structures and 3×3 shifted for energies, which are extrapolated from a Gaussian smearing of 0.2 eV. Each energy had a search for lower electronic states. rev-vdW-DF2's also tested for a magnet, and the other methods have spin only where it found one. Wavenumbers are with the slab held still, so by the reduced mass the stretch of a bond to one of its atoms is too low, by up to about half where that atom is much the lighter. Reactants and products are each at their lowest found, and apart, from runs that aren't among those timed here. Atoms count as bonded within 1.22 times the sum of their covalent radii plus 0.1 Å, and hollows of different stacking aren't told apart.", "search": "The learned potential PET-MAD began 18 scans and 40 guesses with the bonds half made, and refined the lowest, which it also tried at 24 other places. Another learned potential climbed from 32 copies of the lowest tops. DFT tried 3 of the lowest paths, and a lower one may exist. Moves between sites and conformers are taken to be faster than the step. One calculator jumped between all these structures, which is the likely cause of any warning on its trajectory's energy.", "known_errors": ["Against 15 barriers of small molecules on Ru, Rh, Ir and NiAl, derived from measurements (three are those of functionals that match molecular beams, one of them RPBE), the mean absolute error was 0.41 eV (46% of the mean size) in rev-vdW-DF2, 0.50 (55%) in r²SCAN+rVV10, 0.35 (39%) in optB88-vdW and 0.16 (18%) in RPBE. On average rev-vdW-DF2 put the 7 from the gas 0.56 eV (77%) too low, the 5 splittings on the surface 0.29 eV (31%) too low and the 3 recombinations 0.28 eV (22%) too high. In rev-vdW-DF2, 29 differences between them of over 0.2 eV (0.87 on average) were 58% off, and 86% had the right sign. So rev-vdW-DF2 missed our pass mark (0.2 eV and 25%, with differences under 50% off and 85% right in sign). RPBE met it. Trends between faces are barely tested. No measured case had a halogen, a precursor or a large ligand, or was on Mo or a silicide.", "In all 26 whole reactions that were checked against tabulated enthalpies (of metal halides, carbonyls and RuO₄), all four methods put the way from the gaseous precursor to the film too far uphill, by a mean 1.6 to 1.9 eV a molecule (47% to 57% of the mean size). Their spread doesn't show this error, and how it's shared among the steps is unknown.", "A random 162 steps were searched again on PET-MAD alone, about three times as hard and from another seed. In rev-vdW-DF2 its top was over 0.1 eV lower (about 14% of a typical barrier) in 24, and that much higher in 11. Only 10 of the lower ones were converged saddles that lead to the products, and those were at most 0.5 eV lower.", "As a test of the program alone, VASP made r²SCAN+rVV10 single points on the same structures for 1099 steps of smaller fragments without spin. Its barriers differed from our DFT code's by a mean 0.004 eV (0.6% of their mean size), and by at most 0.03."], "outcome": "The top is a saddle that was converged on DFT's forces, with a negative curvature along its mode. DFT relaxations from its two sides gave the structures before and after it. Those could stop at 0.05 eV/Å, so either may be a shelf and no true minimum.", "top_above_the_reactants_eV": {"rev-vdW-DF2": 0.71, "r²SCAN+rVV10": 0.64, "optB88-vdW": 0.71, "RPBE": 0.86, "range": "0.22 eV, 30% of their mean size (0.07 eV without RPBE)"}, "reaction_energy_eV": {"r²SCAN+rVV10": -0.81, "optB88-vdW": -0.58, "RPBE": -0.71, "signs": "agree"}, "rates": {"about": "By transition-state theory, at kT/h over the highest in free energy of the top and the two sides, with no tunnelling, diffusion or count of equivalent paths. Where two fragments meet, a constant is per site, and is to be multiplied by both coverages. The adsorbate's atoms vibrate harmonically on a rigid slab, with imaginary modes and those under 50 cm⁻¹ raised to that, which understates the entropy of what is loosely bound.", "°C": [200, 300, 400], "forward": {"rev-vdW-DF2_zero_point_change_to_the_top_eV": -0.16, "rev-vdW-DF2_prefactor_over_the_top_at_300_°C_per_s": "5.5e+12", "log10_rate_constant_per_s": {"rev-vdW-DF2": [6.8, 7.9, 8.7], "r²SCAN+rVV10": [7.6, 8.5, 9.2], "optB88-vdW": [6.8, 7.9, 8.7], "RPBE": [5.2, 6.6, 7.6], "range": [2.4, 1.9, 1.6], "range_without_RPBE": [0.8, 0.6, 0.5]}}, "backward": {"rev-vdW-DF2_zero_point_change_to_the_top_eV": -0.01, "rev-vdW-DF2_prefactor_over_the_top_at_300_°C_per_s": "2.0e+12", "log10_rate_constant_per_s": {"rev-vdW-DF2": [-1.7, 0.7, 2.5], "r²SCAN+rVV10": [-3.1, -0.4, 1.5], "optB88-vdW": [-1.4, 1.0, 2.7], "RPBE": [-4.3, -1.4, 0.6], "range": [2.9, 2.4, 2.1], "range_without_RPBE": [1.7, 1.4, 1.2]}}}, "in_rev-vdW-DF2": {"apart": {"Hf(N(CH3)2)3(NH3)(Cp)*": "Hf to 4 Hf and 1 N; N to 1 Hf (×3)", "Hf(N(CH3)2)2(NH3)(Cp)*": "Hf to 4 Hf and 1 N; N to 1 Hf (×2); C to 1 Hf (×2)", "N(CH3)2*": "N to 1 Hf"}, "along_the_path": {"before": {"eV_against_the_top_on_the_structures_mesh": -0.59, "parting_Hf1–N6_Å": 2.63, "bonded": "Hf to 4 Hf and 1 N; N to 1 Hf (×3); C to 1 Hf"}, "top": {"eV_against_the_top_on_the_structures_mesh": 0.0, "parting_Hf1–N6_Å": 3.86, "bonded": "Hf to 4 Hf and 1 N; N to 2 Hf; N to 1 Hf (×2); C to 1 Hf; H to 1 Hf"}, "after": {"eV_against_the_top_on_the_structures_mesh": -1.49, "parting_Hf1–N6_Å": 5.46, "bonded": "Hf to 4 Hf and 1 N; N to 1 Hf (×3); C to 1 Hf (×2)"}}, "at_the_top": {"bonds_to_the_slab_Å": {"Hf1–N(s)": [2.28], "Hf1–Hf(s)": [3.05, 3.23, 3.27, 3.48], "N6–Hf(s)": [2.33, 2.77], "N15–Hf(s)": [2.3], "N24–Hf(s)": [2.3], "C29–Hf(s)": [2.53], "H30–Hf(s)": [2.27]}, "own_bonds_Å": {"C2–N6": 1.45, "N6–C7": 1.45, "Hf1–C11": 2.81, "Hf1–N15": 2.26, "C11–N15": 1.47, "N15–C16": 1.46, "Hf1–N24": 2.2, "C20–N24": 1.47, "N24–C25": 1.47, "Hf1–C29": 2.69, "Hf1–C31": 2.39, "C29–C31": 1.47, "C31–C33": 1.43, "C33–C35": 1.4, "C29–C37": 1.45, "C35–C37": 1.4, "Hf1–N39": 2.42}, "bader_charge_e": -1.18, "bader_charges_e": {"Hf1": 1.86, "C2": 0.34, "N6": -1.14, "C7": 0.31, "C11": 0.28, "N15": -1.21, "C16": 0.33, "C20": 0.3, "N24": -1.2, "C25": 0.28, "C29": -0.37, "C31": -0.28, "C33": -0.1, "C35": -0.05, "C37": -0.09, "N39": -1.05}, "work_function_eV": {"clean": 2.87, "with_it": 2.25}, "d_band_centre_of_the_bonded_atoms_when_clean_eV": 1.44, "largest_move_of_a_slab_atom_Å": 0.27, "wavenumbers_cm-1": "131i 51 56 67 80 98 114 121 128 131 132 137 143 159 181 189 196 208 217 223 225 227 230 246 248 258 262 272 279 291 302 310 314 333 343 412 427 465 470 488 528 571 585 600 661 679 731 782 814 852 857 894 899 905 939 978 1016 1017 1019 1024 1045 1056 1059 1063 1082 1091 1097 1103 1104 1109 1111 1175 1175 1182 1186 1199 1260 1328 1359 1366 1368 1382 1387 1391 1392 1400 1402 1403 1407 1411 1413 1426 1430 1438 1444 1456 1459 1464 1576 1603 2723 2754 2762 2787 2804 2806 2810 2826 2841 2848 2852 2860 2883 2887 2894 2951 2968 2994 3030 3040 3059 3087 3110 3288 3396 3434", "structure_Å": "Hf1 0.00 0.00 2.32; C2 -2.42 -3.87 2.73; H3 -2.37 -3.56 3.80; H4 -3.25 -3.30 2.27; H5 -2.74 -4.95 2.74; N6 -1.16 -3.66 2.04; C7 -0.17 -4.45 2.74; H8 -0.05 -4.18 3.82; H9 -0.44 -5.54 2.76; H10 0.83 -4.36 2.28; C11 -2.69 -0.43 3.00; H12 -2.07 -1.34 2.80; H13 -2.75 -0.30 4.10; H14 -3.70 -0.70 2.63; N15 -2.13 0.74 2.33; C16 -2.74 1.93 2.93; H17 -2.35 2.85 2.46; H18 -2.57 2.01 4.02; H19 -3.84 1.94 2.77; C20 0.60 3.12 2.77; H21 1.20 3.98 2.41; H22 -0.44 3.25 2.44; H23 0.63 3.18 3.88; N24 1.16 1.87 2.26; C25 2.53 1.76 2.78; H26 3.14 2.62 2.43; H27 3.00 0.82 2.47; H28 2.55 1.80 3.89; C29 1.98 -1.81 2.54; H30 1.81 -2.71 1.92; C31 1.11 -1.60 3.71; H32 0.17 -2.16 3.84; C33 1.95 -1.22 4.80; H34 1.64 -1.08 5.83; C35 3.28 -1.15 4.34; H36 4.14 -0.86 4.94; C37 3.32 -1.54 3.00; H38 4.23 -1.71 2.41; N39 -0.26 0.75 4.61; H40 -0.78 0.10 5.20; H41 -0.70 1.68 4.73; H42 0.69 0.79 4.99; Hf(s) -2.12 0.82 0.03; Hf(s) 1.04 1.65 -0.03; Hf(s) -1.28 -2.36 0.11; Hf(s) 1.82 -1.46 0.04; N(s) -0.16 -0.31 0.07; Hf(s) -0.56 -5.35 -0.08"}}, "notes": ["Whatever has over nine atoms other than H is in a wider cell than the rest. Each energy is taken against its own cell's clean slab."], "run_times": ["a search for a fragment's poses with the learned potential PET-MAD (162 atoms): 2,014 s on 16 vCPUs (AMD EPYC).", "a search for a step's saddles with the learned potential PET-MAD (162 atoms): 3,076 s on 16 vCPUs (Intel Xeon).", "rev-vdW-DF2 search for a saddle and its ends in our DFT code, with the learned potential PET-MAD choosing the steps, 2 runs (162 atoms): 1,416 to 11,345 s each on 16 vCPUs (AMD EPYC, Intel Xeon).", "rev-vdW-DF2 relaxation of a slab in our DFT code (120 atoms): 125 s on 16 vCPUs (AMD EPYC).", "a run of our DFT code that needed more memory, 2 runs (120 to 162 atoms): 257 to 345 s each on 16 vCPUs (AMD EPYC).", "rev-vdW-DF2 single point on a slab in our DFT code, with a search for lower electronic states, 2 runs (120 to 162 atoms): 1,102 to 1,124 s each on 32 vCPUs (AMD EPYC, Intel Xeon).", "r²SCAN+rVV10 single point on a slab in our DFT code, with a search for lower electronic states, 2 runs (120 to 162 atoms): 547 to 994 s each on 16 vCPUs (AMD EPYC, Intel Xeon).", "optB88-vdW single point on a slab in our DFT code, with a search for lower electronic states, 2 runs (120 to 162 atoms): 294 to 323 s each on 16 vCPUs (AMD EPYC, Intel Xeon).", "RPBE single point on a slab in our DFT code, with a search for lower electronic states, 2 runs (120 to 162 atoms): 226 to 359 s each on 16 vCPUs (Intel Xeon).", "rev-vdW-DF2 single point on a slab in our DFT code, with a search for lower electronic states (120 atoms): 122 s on 16 vCPUs (AMD EPYC).", "searches for saddles and their ends with a learned potential, and not DFT (162 atoms): 39 s on one shared H100.", "rev-vdW-DF2 force constants of an adsorbate by finite differences in our DFT code, 7 runs (162 atoms): 1,480 to 7,490 s each on 16 vCPUs (AMD EPYC, Intel Xeon)."]}